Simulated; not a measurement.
{"formula": "Cs2LiBiF6", "space_group": "Fm-3m", "property": "refractive index and optical absorption", "method": {"name": "r²SCAN by independent particles, moved to HSE06's gap, without excitons, local fields, phonons or spin–orbit coupling", "program": "dft", "known_error": "In our tests on 54 crystals with direct gaps over 1.2 eV, it missed the refractive index measured below the gap by 3% on average, while Abbe numbers were about a quarter too high, and absorption near the edge was often only half the measured."}, "notes": ["The onsets share the error of HSE06's gap. In our tests on 56 compounds of Tl, Pb or Bi, HSE06 without spin–orbit coupling missed the measured gap by 0.5 eV on average, and was usually too wide.", "The remaining notes are on the crystal's structure and ground state.", "Without spin–orbit coupling, the gap in r²SCAN of a compound of Pb, Bi or Po can be far wider than the real one, as it is in PbTe and Bi₂Te₃.", "With spin–orbit coupling a gap in r²SCAN is usually too narrow, so it needn't be nearer the real one than the gap without."], "caution": "Some of these results are doubtful; see the notes after them.", "structure": {"cell": {"a": 8.901}, "sites": [["Cs", "8c", 0.25, 0.25, 0.25], ["Li", "4a", 0, 0, 0], ["Bi", "4b", 0.5, 0.5, 0.5], ["F", "24e", 0.244, 0, 0]], "relaxed_in": "r²SCAN", "starting_structure": "a calculated one from the Materials Project"}, "values": {"refractive_index_at_long_wavelengths": 1.64, "electronic_permittivity": 2.68, "refractive_index_at_589_nm": 1.66, "abbe_number": 49, "onset_of_direct_absorption_at_1_per_μm_eV": 6.84, "onset_above_band_gap_eV": 0.58, "onset_of_direct_absorption_at_10_per_μm_eV": 6.84, "direct_absorption_at_589_nm_per_μm": 0, "efficiency_of_an_ideal_solar_cell_0.5_μm_thick_by_direct_absorption_percent": 0.0}, "ground_state": {"method": "r²SCAN", "program": "dft", "energy_above_hull_meV_per_atom": 32, "magnetic_order": "none"}, "notes_on_the_results": {"notes": ["Every transition is moved up by 0.89 eV, which makes the least direct gap 6.84 eV, as in HSE06. The band gap in HSE06 is 6.27 eV, and without phonons nothing is absorbed between the two.", "The transition across r²SCAN's least direct gap, at X, is allowed: its Kane energy 2|p|²/m is 2.05 eV, as a mean over polarisations.", "Up to 14 eV, the mean ε₂, smoothed by 0.1 eV, has peaks of 6.6 at 7.1 eV, 3.2 at 9.6 eV and 3.3 at 12.9 eV.", "Spin–orbit coupling, which is left out, narrows the least direct gap by 1.31 eV, and may move the onsets by as much."]}, "run_times": {"this_property": ["HSE06 single point with band energies, 2 runs (10 atoms, 3×3×3 k-mesh): 11 s (bands at 4 k-points) and 13 s (bands at 1 k-point) on 16 vCPUs (AMD EPYC).", "r²SCAN single point with independent-particle optics (10 atoms, 5×5×5 k-mesh, 78 bands, k·p interpolation between the k-points): 17 s on 4 vCPUs (Intel Xeon).", "r²SCAN single point with independent-particle optics (10 atoms, 5×5×5 k-mesh, 1 k-point for the optics, 24 empty bands): 7 s on 4 vCPUs (Intel Xeon).", "Together these used 8.0 vCPU-minutes."]}}